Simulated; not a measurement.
{"formula": "La3LuSe6", "space_group": "Pnnm", "property": "relaxed structure and ground state", "method": {"name": "LAK", "program": "VASP 6.6.1", "in_general": "The crystal is relaxed with density functional theory in VASP, a plane-wave PAW code, using LAK, a meta-GGA functional, with spin. DFT starts from a learned potential's guess (PET-MAD or PET-OMat) where that lies near the starting structure, and from the starting structure too where the guess goes far. A few collinear magnetic orders are tried wherever a moment survives, and the relaxation keeps the starting symmetry unless such an order lowers it. All this is at 0 K, for perfectly ordered crystals, without zero-point energy, spin–orbit coupling, a Hubbard U or long-range dispersion forces. VASP gives the energies, forces and stresses, and our own optimiser moves the atoms and the cell, with the stress corrected for the finite cutoff."}, "values": {"volume_Å3_per_atom": 28.61, "density_g_per_cm3": 6.18, "formation_energy_eV_per_atom": -2.197, "band_gap_eV": 1.09, "least_direct_gap_eV": 1.09, "magnetic_order": "none"}, "structure": {"cell": {"a": 14.987, "b": 18.034, "c": 4.234}, "sites": [["La", "4g", 0.2484, 0.1021, 0], ["La", "4g", 0.3161, 0.8506, 0], ["La", "4g", 0.4543, 0.2798, 0], ["Lu", "2a", 0, 0, 0], ["Lu", "2c", 0, 0.5, 0], ["Se", "4g", 0.1067, 0.248, 0], ["Se", "4g", 0.1205, 0.8871, 0], ["Se", "4g", 0.186, 0.7095, 0], ["Se", "4g", 0.1864, 0.4782, 0], ["Se", "4g", 0.4092, 0.577, 0], ["Se", "4g", 0.4798, 0.1035, 0]], "relaxed_in": "LAK", "starting_structure": "a measured one from the Crystallography Open Database", "before_relaxation": {"space_group": "Pnnm", "cell": {"a": 14.62, "b": 17.574, "c": 4.154}, "sites": [["La", "4g", 0.2483, 0.0998, 0], ["La", "4g", 0.3191, 0.8488, 0], ["La", "4g", 0.4509, 0.2814, 0], ["Lu", "2a", 0, 0, 0], ["Lu", "2c", 0, 0.5, 0], ["Se", "4g", 0.105, 0.2457, 0], ["Se", "4g", 0.1255, 0.8902, 0], ["Se", "4g", 0.1866, 0.7102, 0], ["Se", "4g", 0.1875, 0.4764, 0], ["Se", "4g", 0.4091, 0.5785, 0], ["Se", "4g", 0.4767, 0.1051, 0]]}}, "measured": ["Measured at 193 K: a = 14.620 Å, b = 17.574 Å and c = 4.154 Å (Jin et al., Inorganic Chemistry, 2007; COD 4338937). The relaxed volume is 7.2% larger. In the measured cell, the relaxed fractional coordinates put every atom within 0.10 Å of its measured place."], "notes_on_the_results": {"notes": ["Relaxed La₃LuSe₆: space group Pnnm, 40 atoms in the primitive cell, 28.61 Å³ per atom, 6.18 g/cm³", "Neighbours: La1 has 8 Se at 3.03 to 3.47 Å. La2 has 7 Se at 3.00 to 3.21 Å. La3 has 8 Se at 3.08 to 3.29 Å. Lu1 and Lu2 have 6 Se at 2.72 to 2.87 Å [LuSe₆ octahedron, angles 84 to 96°]. Se1 and Se3 have 5 La at 3.03 to 3.38 Å. Se2 has 1 Lu at 2.72 Å and 3 La (1 at 3.00 and 2 at 3.08 Å). Se4 has 1 Lu at 2.82 Å and 4 La (2 at 3.13 and 2 at 3.23 Å). Se5 and Se6 have 2 Lu at 2.84 to 2.87 Å (95 to 96° apart) and 3 La at 3.17 to 3.47 Å.", "Formation energy: −2.197 eV per atom, from double hcp La (space group P6_3/mmc, antiferromagnetic in LAK, unlike the real metal), hcp Lu (space group P6_3/mmc, ferromagnetic in LAK, unlike the real metal) and trigonal Se (space group P3_121).", "Magnetism: no moments survive from a start with parallel spins.", "Band gap (LAK): 1.09 eV, direct, at Γ."]}, "run_times": {"this_calculation": ["The learned potential PET-MAD, first guess at the structure, which DFT may not use (40 atoms): 10 s on 4 vCPUs (AMD EPYC).", "VASP, LAK single point, 2 runs (40 atoms): 27 min (16 k-points) and 28 min (6 k-points, spin-polarised, light settings) on 16 vCPUs (AMD EPYC).", "The learned potential PET-OMat, finite-difference Hessian to precondition DFT's relaxation (40 atoms): 13 s on 4 vCPUs (AMD EPYC).", "VASP, LAK relaxation (40 atoms, 10 k-points, 4 steps): 58 min on 16 vCPUs (AMD EPYC).", "VASP, LAK single point with band energies (40 atoms, 8 k-points, bands at 41 k-points): 58 min on 16 vCPUs (AMD EPYC).", "Together these used 46 vCPU-hours."]}}